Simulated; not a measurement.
{"formula": "BaAu2SnBi", "space_group": "P2_1/m", "property": "relaxed structure and formation energy", "method": {"name": "r²SCAN+rVV10", "program": "dft"}, "notes": ["A learned potential took the relaxation's first steps, and DFT finished it. No distortion of lower symmetry was looked for, except any that an order of spins or orbitals brings, so the crystal may be unstable against one.", "The hull is built from a list of measured and predicted phases of these elements, in the same method. Most of those were relaxed by a learned potential and then loosely by DFT, which in a few left the potential's cell as it was.", "In our tests the cohesive energies of 22 transition metals missed by 0.4 eV per atom on average, and a compound carries its elements' errors in proportion.", "Without spin–orbit coupling, which lowers free atoms of Tl, Pb, Bi and Po, the cohesive energy is too high.", "The states at the Fermi level are averaged over about 0.1 eV.", "A label such as Au1 counts that element's sites, in the structure's order.", "The formation energy is relative to bcc Ba, fcc Au, grey Sn and rhombohedral Bi.", "Our list of phases has no other structure of this formula, so none was compared."], "values": {"formation_energy_eV_per_atom": -0.624, "energy_above_hull_meV_per_atom": 0, "cohesive_energy_eV_per_atom": 3.8, "band_gap_eV": 0.0, "states_at_fermi_level_per_eV_per_atom": 0.34, "unenhanced_sommerfeld_coefficient_mJ_per_K2_per_mol_of_atoms": 0.79, "density_g_per_cm3": 10.51, "volume_Å3_per_atom": 27.14, "magnetic_order": "none", "formation_energy_with_spin_orbit_eV_per_atom": -0.62, "band_gap_with_spin_orbit_eV": 0.0, "states_at_fermi_level_with_spin_orbit_per_eV_per_atom": 0.39, "dimensions_of_bonding": 3, "is_polar": false, "nearest_neighbours_Å": {"Au–Sn": 2.67, "Au–Bi": 2.98, "Ba–Au": 3.49}, "neighbours": {"Ba": "8 Au at 3.49 to 3.81 Å, 4 Sn (2 at 3.65 and 2 at 3.77 Å) and 4 Bi (3 at 3.86 and 1 at 3.89 Å) [1 more Sn at 4.05 Å]", "Au1": "1 Sn at 2.67 Å, 4 Bi (3 at 2.98 and 1 at 3.00 Å) and 4 Ba (2 at 3.67 and 2 at 3.68 Å)", "Au2": "4 Sn (3 at 2.78 and 1 at 2.79 Å), 2 Au at 3.21 Å and 4 Ba (1 at 3.49, 2 at 3.64 and 1 at 3.81 Å) [2 more Au at 3.69 Å]", "Sn": "5 Au (1 at 2.67, 3 at 2.78 and 1 at 2.79 Å) and 4 Ba (2 at 3.65 and 2 at 3.77 Å) [1 more Ba at 4.05 Å]", "Bi": "4 Au (3 at 2.98 and 1 at 3.00 Å), 4 Bi (2 at 3.43 and 2 at 3.45 Å) and 4 Ba (3 at 3.86 and 1 at 3.89 Å) [distorted cuboctahedron]"}, "lowest_mixture_of_other_formulas": [{"formula": "BaAu2Bi2", "space_group": "P2_1/m", "share_of_atoms": 0.5, "formation_energy_eV_per_atom": -0.57, "structure_is_by_analogy": true}, {"formula": "BaAu2Sn2", "space_group": "P4/nmm", "share_of_atoms": 0.5, "formation_energy_eV_per_atom": -0.652}], "energy_above_that_mixture_meV_per_atom": -13}, "structure": {"cell": {"a": 4.887, "b": 4.854, "c": 11.44, "beta": 90.83}, "sites": [["Ba", "2e", 0.2439, 0.25, 0.2371], ["Au", "2e", 0.2507, 0.25, 0.6504], ["Au", "2e", 0.7848, 0.25, 1.0004], ["Sn", "2e", 0.2791, 0.25, 0.884], ["Bi", "2e", 0.7486, 0.25, 0.5002]], "relaxed_in": "r²SCAN+rVV10", "before_relaxation": {"source": "a guess, made by putting other elements into another crystal's structure, and relaxing or resizing it with learned potentials", "space_group": "P2_1/m", "cell": {"a": 5.007, "b": 4.859, "c": 11.394, "beta": 91.72}, "sites": [["Ba", "2e", 0.238, 0.25, 0.2402], ["Au", "2e", 0.26, 0.25, 0.6511], ["Au", "2e", 0.8088, 0.25, 0.9986], ["Sn", "2e", 0.301, 0.25, 0.8882], ["Bi", "2e", 0.752, 0.25, 0.5014]]}}, "notes_on_the_results": {"notes": ["The values with spin–orbit coupling rest on a further run, with no atom moved. All the others leave it out. The coupling's change in the states at the Fermi level is only rough, above all near a band's edge, since its tetrahedra aren't corrected for the bands' curvature.", "No lower state came from starting with parallel spins."], "on_the_method": {"known_error": "On compounds with a large volume per atom in our tests, it missed measured formation enthalpies by 0.06 eV per atom and volumes by 1.7% on average. Its competing phases and elements may have used any of our builds. Put on one zero, their energies agreed within 0.13 meV per atom in nine of ten, but about one magnetic run in fifty ended in another state."}}, "run_times": {"relaxation_and_ground_state": ["The learned potential PET-MAD, first guess at the structure, which DFT may not use (10 atoms): 15 s on 4 vCPUs (AMD EPYC).", "r²SCAN+rVV10 single point, 2 runs (10 atoms): 15 s (120 k-points, light settings) and 19 s (32 k-points, spin-polarised) on 4 vCPUs (AMD EPYC).", "r²SCAN+rVV10 single point, 3 runs (10 atoms): from 9 s to 12 s (both of those: 120 k-points, spin-polarised, light settings) on 16 vCPUs (AMD EPYC), summing to 32 s.", "r²SCAN+rVV10 relaxation, 2 runs (10 atoms, 5 steps): 18 s (144 k-points) and 24 s (294 k-points) on 16 vCPUs (AMD EPYC).", "r²SCAN+rVV10 single point with band energies (10 atoms, 168 k-points, bands at 244 k-points): 18 s on 16 vCPUs (AMD EPYC).", "r²SCAN+rVV10 single point with density of states (10 atoms, 72 k-points, 576-point k-mesh for the density of states): 19 s on 16 vCPUs (AMD EPYC).", "r²SCAN+rVV10+SOC single point with density of states (10 atoms, 72 k-points, 576-point k-mesh for the density of states): 52 s on 16 vCPUs (AMD EPYC).", "Together these used 47 vCPU-minutes."]}}